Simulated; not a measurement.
{"formula": "Y3Au2Ga4", "space_group": "C2/m", "property": "optical response and colour of a metal", "method": {"name": "r²SCAN", "program": "dft", "known_error": "In our tests on 21 metals, its reflectance near 633 nm missed the measured one by 4 percentage points in the median, but by 19 to 28 in copper, TiN and AuAl₂, and in an earlier test by 38 in VN."}, "notes": ["The spectrum is that of independent particles, without local fields or spin–orbit coupling. The free electrons' damping isn't calculated, but taken as 0.1 eV. The transitions between bands are smeared by 0.1 eV, and their lifetimes, which would smooth peaks and dips, are left out.", "A reflectance is a flat surface's at normal incidence, and the colour is that of its mirror reflection in daylight. They and ε are means over polarisations. The film is free-standing and has that mean ε, and the sunlight is AM1.5G. The sphere is far smaller than the wavelength, and a value for a range is a mean over photon energy.", "r²SCAN puts the filled d bands of Au too high, so any transitions from them begin too low, in a true metal by some tenths of an eV.", "The lowest plasmon is taken as the first energy at which ε₁ rises through zero with an ε₂ under 2, or under 5 if that zero is sharp. The strongest peak of energy loss can lie far higher. Over 8 eV ε₁ often grazes zero, so the plasmon can be many eV wide, and another zero could have counted. Its energy hasn't been tested against measurement."], "values": {"unscreened_plasma_energy_of_free_electrons_eV": 3.16, "least_unscreened_plasma_energy_over_polarisations_eV": 2.7, "polarisation_of_plasmon_and_onset": "in the direction in which the crystal conducts best", "lowest_plasmon_eV": 13.5, "interband_onset_eV": null, "reflectance_percent": {"450 nm": 48, "550 nm": 53, "633 nm": 57, "650 nm": 58}, "permittivity_at_633_nm": {"ε1": -2.9, "ε2": 20}, "interband_ε2": {"0.5 eV": 53, "0.75 eV": 29, "1 eV": 31, "1.25 eV": 34, "1.5 eV": 29, "2 eV": 19, "3 eV": 12, "5 eV": 9.7}, "plasmonic_quality_−ε1/ε2_at_633_nm": 0.14, "colour_CIELAB": {"L*": 78, "a*": 1, "b*": 5, "C*": 5}, "sunlight_absorbed_by_an_opaque_piece_percent": 44, "daylight_through_a_10_nm_film_percent": 26, "width_of_hyperbolic_range_eV": 0.0, "absorption_of_a_small_sphere_in_water_um2_per_um3": {"400 to 700 nm": 17, "700 to 1350 nm": 4.3}, "mean_interband_ε2_from_800_to_2500_nm": 33}, "structure": {"cell": {"a": 10.651, "b": 4.46, "c": 8.423, "beta": 111.62}, "sites": [["Y", "2a", 0, 0, 0], ["Y", "4i", 0.3268, 0, 0.3446], ["Au", "4i", 0.3975, 0, 0.7282], ["Ga", "4i", 0.0267, 0, 0.3644], ["Ga", "4i", 0.2587, 0, 0.9243]], "relaxed_in": "r²SCAN", "starting_structure": "a calculated one from the Alexandria database"}, "ground_state": {"method": "r²SCAN", "program": "dft", "energy_above_hull_meV_per_atom": 24, "magnetic_order": "none"}, "notes_on_the_results": {"notes": ["The free electrons' plasma energy is 3.16 eV (3.9 nearly perpendicular to the bc plane, 2.7 at 5° from c and 2.7 along b). The plasmon is given for light polarised in the direction in which the crystal conducts best. That polarisation's ε₁ first rises through zero at 0.80 eV, but with an ε₂ of 26 that is too damped to count as a plasmon. The lowest zero that is sharp, or has little loss, is the plasmon at 13.50 eV.", "Up to 8 eV, the mean ε₂ of the transitions between bands has a local peak of 38 at 1.2 eV. For light polarised in the direction in which the crystal conducts best, the ε₂ of the transitions between bands is already over 1 at 0.3 eV, the lowest energy that is looked at, so no onset is given. A clear window, in which it stays under 1 just above the plasmon, is looked for only where the plasmon lies under 5 eV.", "At 633 nm, by axis, ε is −8.0 + 18i at 46° from c, −1.6 + 21i at 25° from a and 1.0 + 21i along b. Depending on the polarisation, the reflectance runs from 54 to 62%, a contrast of 8 points.", "The absorption of a small sphere of it in water has no strong, clear peak between 0.5 and 5 eV, but rises to 55 μm² per μm³ by 5 eV. The sphere's plasmon needs ε₁ near −3.5 and a small ε₂.", "From 2.07 eV to 4.19 eV, ε₁ is negative for one polarisation and positive for another, and that is the widest of several such stretches. But to count as hyperbolic it has to be larger in size than ε₂ in both, and no such range is 0.05 eV wide. Within that stretch it comes nearest at 2.96 eV, where ε is −2.6 + 9.3i at 52° from a and 2.5 + 15i at 30° from c."]}, "run_times": {"this_property": ["r²SCAN single point with independent-particle optics (9 atoms, 375 k-points, 131 bands, k·p interpolation between the k-points): 64 s on 16 vCPUs (AMD EPYC)."]}}